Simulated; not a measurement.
{"formula": "Ag2SnTeSe2", "space_group": "Cmc2_1", "property": "surface energy and band edges", "of": {"face": "(1 1 0)", "termination": "half a plane of Se, with Ag at 0.12 Å beneath it as cut"}, "method": {"name": "r²SCAN+rVV10 on a slab, with HSE06 for the band edges that are marked so", "program": "dft", "known_error": "In our tests on ten faces, ionisation energies were on average 0.4 eV off in HSE06 and 0.8 in r²SCAN, and up to 1.1 and 1.7 too low (MgO), and seven faces' affinities 0.3 and 0.4 eV off on average, and up to 0.9 and 1.2; the surface energy is untested."}, "notes": ["The cut leaves half of one plane on each side, and a face that ends in a whole plane can have very different values.", "The cut breaks 7.4 Ag–Se (2.62 to 2.63 Å) and 3.7 Ag–Te (2.80 Å) bonds per nm², for the two new faces together.", "The slab is bare and stoichiometric. A learned potential (PET-OMat) chose its cut and starting positions, from which r²SCAN+rVV10 relaxed it, with its middle held. A reconstruction may have been missed.", "The remaining notes are on the crystal's structure and ground state.", "The ground state's two gaps alone don't show whether spin–orbit coupling has inverted the bands.", "r²SCAN+rVV10 puts Cu's and Ag's filled d levels too high, so such a compound's gap is typically 0.6 to 1.1 eV too narrow, and can close."], "caution": "Some of these results are doubtful; see the notes after them.", "structure": {"cell": {"a": 12.781, "b": 7.557, "c": 7.246}, "sites": [["Ag", "8b", 0.1724, 0.1549, 0], ["Sn", "4a", 0, 0.3161, 0.4534], ["Te", "4a", 0, 0.3271, 0.8446], ["Se", "8b", 0.1682, 0.1672, 0.3611]], "relaxed_in": "r²SCAN+rVV10", "starting_structure": "a calculated one from the Alexandria database", "slab": {"atoms": 36, "thickness_A": 19.5, "surface_cell": {"a": 7.25, "b": 7.42, "gamma": 90.0}}}, "values": {"surface_energy_J_per_m2": 0.42, "ionisation_energy_eV": 5.41, "electron_affinity_eV": 5.16, "ionisation_energy_hse06_eV": 5.69, "electron_affinity_hse06_eV": 4.95, "gap_at_face_eV": 0.24, "tensile_surface_stress_averaged_over_directions_N_per_m": 0.0, "outer_atoms_move_out_from_slab_middle_A": {"Se": 0.15}}, "ground_state": {"method": "r²SCAN+rVV10", "program": "dft", "energy_above_hull_meV_per_atom": 61, "magnetic_order": "none"}, "notes_on_the_results": {"notes": ["Relaxing moves Ag atoms by up to 1.4 Å, so the values are of a face that has rearranged, and may no longer end as it was cut.", "The values leave out spin–orbit coupling, which takes the crystal's gap from 0.24 to 0.15 eV, and can move both band edges. If it inverts the bands, the real face may have states that cross the gap.", "Another cut of this face gives 0.38 J/m²."]}, "run_times": {"this_property": ["The learned potential PET-OMat, first guess at the structure, which DFT may not use (12 atoms): 7 s on 4 vCPUs (AMD EPYC).", "The learned potential PET-OMat, screening and relaxations of candidate slabs, 4 runs (at most 128 atoms): from 62 s (1 face) to 3.9 min (12 faces) on 16 vCPUs, summing to 7.4 min.", "r²SCAN+rVV10 relaxation in a fixed cell, 6 runs (12 k-points, cell with vacuum): from 36 s (24 atoms, 7 steps) to 71 s (36 atoms, 8 steps) on 16 vCPUs (AMD EPYC), summing to 5.0 min.", "r²SCAN+rVV10 single point, 12 runs: from 14 s (24 atoms, 9 k-points, cell with vacuum) to 2.3 min (36 atoms, 64 k-points, cell with vacuum) on 16 vCPUs (AMD EPYC), summing to 8.4 min.", "r²SCAN+rVV10 single point, 3 runs: from 27 s (24 atoms, 9 k-points, cell with vacuum) to 42 s (12 atoms, 80 k-points) on 4 vCPUs, summing to 1.7 min.", "r²SCAN+rVV10 single point, 4 runs: from 37 s (12 atoms, 96 k-points) to 1.8 min (36 atoms, 12 k-points, cell with vacuum) on 4 vCPUs (Intel Xeon), summing to 4.1 min.", "r²SCAN+rVV10 single point with band energies, 3 runs (36 atoms, 16 k-points, bands at 16 k-points, cell with vacuum): 56 to 70 s each on 16 vCPUs (AMD EPYC), summing to 3.0 min.", "r²SCAN+rVV10 single point with band energies, 2 runs (12 atoms, bands at 1 k-point): 40 s (60 k-points) and 40 s (64 k-points) on 4 vCPUs (Intel Xeon).", "HSE06 single point with band energies, 2 runs (12 atoms, 60 k-points): 60 s (bands at 2 k-points) and 98 s (bands at 5 k-points) on 16 vCPUs (AMD EPYC).", "HSE06 single point (12 atoms, 60 k-points): 1.8 min on 16 vCPUs (AMD EPYC).", "HSE06 single point, 3 runs (24 atoms, 9 k-points, cell with vacuum): 96 to 98 s each on 16 vCPUs (AMD EPYC), summing to 4.9 min.", "r²SCAN+rVV10 relaxation in a fixed cell (36 atoms, 8 k-points, cell with vacuum, 7 steps): 4.0 min on 4 vCPUs (Intel Xeon 6975P-C).", "Together these used 9.6 vCPU-hours.", "These runs were for 6 cuts of its faces together."]}}